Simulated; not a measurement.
{"formula": "AgTe5", "space_group": "Cm", "property": "plasma frequency and Fermi velocity", "method": {"name": "r²SCAN+rVV10", "program": "The DFT code and BoltzTraP2 26.3.1", "known_error": "In our tests on 28 metals, its plasma frequencies missed the measured ones by 13% in the median and were mostly too high, most of all in the magnets Fe and FeSn, at 1.7 and 2.6 times the measured."}, "notes": ["BoltzTraP2 interpolated the bands from 713 irreducible k-points. The sums over the Fermi surface are at 300 K, without spin–orbit coupling. The plasma frequency is Drude's, unscreened. All electrons are taken to have one mean free path λ, which isn't calculated. Correlations that make electrons heavier are left out."], "values": {"plasma_frequency_eV": 2.12, "rms_fermi_velocity_1e5_m_per_s": 3.95, "resistivity_times_mean_free_path_1e-16_ohm_m2": 46.5, "lowest_plasma_frequency_eV": 1.14, "highest_plasma_frequency_eV": 2.98, "resistivity_times_mean_free_path_along_best_axis_1e-16_ohm_m2": 24.8, "resistivity_times_mean_free_path_along_worst_axis_1e-16_ohm_m2": 125}, "structure": {"cell": {"a": 13.223, "b": 3.986, "c": 9.232, "beta": 122.49}, "sites": [["Ag", "2a", 0, 0, 0], ["Te", "2a", 0.1082, 0, 0.823], ["Te", "2a", 0.4109, 0, 0.111], ["Te", "2a", 0.435, 0, 0.5789], ["Te", "2a", 0.6157, 0, 0.4329], ["Te", "2a", 0.7676, 0, 0.3054]], "relaxed_in": "r²SCAN+rVV10", "starting_structure": "a calculated one from the Alexandria database"}, "ground_state": {"method": "r²SCAN+rVV10", "program": "dft", "energy_above_hull_meV_per_atom": 114, "magnetic_order": "none"}, "notes_on_the_results": {"notes": ["The plasma frequency is 2.98 eV along b, 1.80 at 5° from the normal to the bc plane and 1.14 at 5° from c, with a root mean square of 2.12. On their own k-mesh, these sums have 0.38 states per eV and atom at the Fermi level.", "The resistivity times λ is 24.8 × 10⁻¹⁶ Ω m² along b, 61.5 at 3° from the normal to the bc plane and 125 at 3° from c, with a harmonic mean of 46.5.", "The remaining notes are on the crystal's structure and ground state.", "Another structure of this formula, one from Alexandria in space group Cmcm, lies 90 meV per atom below the crystal."]}, "run_times": {"this_property": ["r²SCAN+rVV10 single point with band energies, 5 runs (6 atoms, 240 k-points): from 20 s (bands at 111 k-points) to 56 s (bands at 713 k-points) on 16 vCPUs (Intel Xeon), summing to 2.4 min.", "BoltzTraP2, band interpolation and Boltzmann transport, 3 runs (6 atoms): from 2 s (3 bands, 111 irreducible k-points) to 4 s (4 bands, 713 irreducible k-points) on 4 vCPUs (Intel Xeon), summing to 9 s.", "Together these used 40 vCPU-minutes."]}}